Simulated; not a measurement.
{"formula": "K2Ca2OsO6", "space_group": "C2/m", "property": "magnetic ground state among collinear orders", "method": {"name": "r²SCAN", "program": "dft", "known_error": "On insulators without a U in our tests, it told rightly whether a magnet has a net moment or is an antiferromagnet in 124 of 135, missed measured ordered moments by 0.4 μB on average, and gave an order to 9 of 22 that really have none. Its competing phases and elements may have used any of our builds. Put on one zero, their energies agreed within 0.13 meV per atom in nine of ten, but about one magnetic run in fifty ended in another state."}, "notes": ["The moments are spins alone, and a site's is that within a sphere whose radius is about 0.4 of its atom's shortest bond. That holds only a third to three quarters of a 4d or 5d ion's spin.", "A label such as O1 counts that element's sites, in the structure's order.", "The values with spin–orbit coupling rest on a further run, with no atom moved and the spins started along c. All the others leave it out.", "The magnetic orders were compared without spin–orbit coupling, which is strong on Os, and can change which is lowest."], "caution": "Some of these results are doubtful; see the notes after them.", "values": {"magnetic_order": "antiferromagnetic", "kind_of_order_is_decided_in_this_method": true, "net_moment_μB_per_formula_unit": 0.0, "site_moments_μB": {"Os": [0.9, -0.9], "O1": [0.13, -0.13], "O2": [0.06, -0.06]}, "with_spin_orbit": {"sizes_of_spin_moments_μB": {"Os": 0.84}}, "without_it_on_the_same_k_points": {"sizes_of_spin_moments_μB": {"Os": 0.9}}, "list_of_orders": [{"order": "the ground state's order (spins opposed in none of the Os–Os pairs at 5.66 Å, none at 5.82 Å and all at 6.49 Å)", "energy_meV_per_magnetic_atom": -1.1}, {"order": "spins opposed in half of the Os–Os pairs at 5.66 Å, all at 5.82 Å and all at 6.49 Å", "energy_meV_per_magnetic_atom": -0.2}, {"order": "parallel spins", "energy_meV_per_magnetic_atom": 0}, {"order": "spins opposed in half of the Os–Os pairs at 5.66 Å, all at 5.82 Å and none at 6.49 Å", "energy_meV_per_magnetic_atom": 1.2}, {"order": "spins opposed in all of the Os–Os pairs at 5.66 Å, none at 5.82 Å and all at 6.49 Å", "energy_meV_per_magnetic_atom": 12.8}]}, "structure": {"cell": {"a": 5.825, "b": 9.711, "c": 6.491, "beta": 107.79}, "sites": [["K", "4g", 0, 0.1696, 0], ["Ca", "4h", 0, 0.3376, 0.5], ["Os", "2c", 0, 0, 0.5], ["O", "4i", 0.2227, 0, 0.3211], ["O", "8j", 0.1965, 0.1426, 0.674]], "relaxed_in": "r²SCAN", "starting_structure": "a calculated one from the Alexandria database"}, "ground_state": {"method": "r²SCAN", "program": "dft", "energy_above_hull_meV_per_atom": 52}, "notes_on_the_results": {"notes": ["By their coarse meshes of k-points, the list's energies can be several meV off.", "Spins are parallel out to 5.82 Å, and opposed in all of the Os–Os pairs at 6.49 Å and in all at 7.28 Å. The spins form alternating (001) layers, 6.2 Å apart.", "This is the lowest state found from eight collinear starts. The list's distances and energies, per Os, are from rougher runs with fewer k-points, on the structure relaxed from parallel spins. With the full k-points, and relaxed only where that promised a gain, this state lies 1.1 meV per Os below parallel spins. Relaxing this order promised next to no gain, so its structure is the one to which the parallel start relaxed. The list leaves out further states, from +5.5 up.", "Without a U, the gap in r²SCAN of a compound with moments on an open d shell can be several times too narrow."]}}